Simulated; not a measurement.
{"formula": "GaTa2F11", "space_group": "Ibam", "property": "infrared spectrum", "method": {"name": "r²SCAN, from the harmonic vibrations at Γ and the Born charges", "program": "dft", "known_error": "In our tests of r²SCAN on 200 measured infrared and Raman lines of 41 crystals, half of the frequencies were within 1.6% and nine in ten within 7%, soft ones worst, but no intensity was compared with a measurement."}, "notes": ["By symmetry, the optical modes are 10Ag + 11B1g + 9B2g + 9B3g, seen in Raman spectra alone; 9B1u + 12B2u + 12B3u, seen in infrared spectra alone; and 9Au, seen in neither.", "Only a few kinds of bond are examined in naming a mode's motion, so it may also stretch others.", "The lines are at their harmonic, transverse frequencies, and a negative one is imaginary. Stability away from Γ wasn't calculated. Intensities are areas, averaged over directions and for a mole of the formula as it's written. A relative one has the largest as 100, and is null where symmetry forbids the line. Brackets give the direction of the field that is absorbed. Only the main shares of the kinetic energy are given.", "The values leave out spin–orbit coupling.", "The remaining notes are on the crystal's structure and ground state.", "The gap of a halide in r²SCAN is typically 25 to 35% too narrow, by our tests.", "With spin–orbit coupling a gap in r²SCAN is usually too narrow, so it needn't be nearer the real one than the gap without."], "caution": "Some of these results are doubtful; see the notes after them.", "values": {"infrared_active_lines": 33, "strongest_line_cm-1": null, "as_calculated_for_the_unstable_structure": {"strongest_line_cm-1": 593, "its_intensity_km_per_mol": 932, "total_intensity_km_per_mol": 4926, "highest_polar_longitudinal_frequency_cm-1": 701, "lines": [{"frequency_cm-1": -38, "symmetry": "B1u (∥ c)", "relative_intensity": 0, "raman_active": false, "kinetic_energy": "F 100%"}, {"frequency_cm-1": -19, "symmetry": "B3g", "relative_intensity": null, "raman_active": true, "kinetic_energy": "F 99%"}, {"frequency_cm-1": -16, "symmetry": "B2g", "relative_intensity": null, "raman_active": true, "kinetic_energy": "F 50%, Ta 50%"}, {"frequency_cm-1": 29, "symmetry": "B2g", "relative_intensity": null, "raman_active": true, "kinetic_energy": "F 90%"}, {"frequency_cm-1": 34, "symmetry": "Au", "relative_intensity": null, "raman_active": false, "kinetic_energy": "F 64%, Ta 36%"}, {"frequency_cm-1": 35, "symmetry": "B1u (∥ c)", "relative_intensity": 1, "raman_active": false, "kinetic_energy": "F 94%"}, {"frequency_cm-1": 41, "symmetry": "B1g", "relative_intensity": null, "raman_active": true, "kinetic_energy": "Ga 92%"}, {"frequency_cm-1": 43, "symmetry": "Ag", "relative_intensity": null, "raman_active": true, "kinetic_energy": "Ta 53%, F 47%"}, {"frequency_cm-1": 48, "symmetry": "Au", "relative_intensity": null, "raman_active": false, "kinetic_energy": "F 100%"}, {"frequency_cm-1": 49, "symmetry": "B3u (∥ a)", "relative_intensity": 0, "raman_active": false, "kinetic_energy": "F 95%"}, {"frequency_cm-1": 51, "symmetry": "B3g", "relative_intensity": null, "raman_active": true, "kinetic_energy": "Ga 77%, F 18%"}, {"frequency_cm-1": 53, "symmetry": "B3g", "relative_intensity": null, "raman_active": true, "kinetic_energy": "F 77%, Ga 21%"}, {"frequency_cm-1": 54, "symmetry": "B3u (∥ a)", "relative_intensity": 5, "raman_active": false, "kinetic_energy": "Ga 84%"}, {"frequency_cm-1": 54, "symmetry": "B1u (∥ c)", "relative_intensity": 15, "raman_active": false, "kinetic_energy": "Ga 83%"}, {"frequency_cm-1": 59, "symmetry": "Au", "relative_intensity": null, "raman_active": false, "kinetic_energy": "F 98%"}, {"frequency_cm-1": 62, "symmetry": "B2g", "relative_intensity": null, "raman_active": true, "kinetic_energy": "Ga 94%"}, {"frequency_cm-1": 63, "symmetry": "B2u (∥ b)", "relative_intensity": 4, "raman_active": false, "kinetic_energy": "Ga 71%, F 21%"}, {"frequency_cm-1": 72, "symmetry": "B3u (∥ a)", "relative_intensity": 5, "raman_active": false, "kinetic_energy": "Ta 54%, F 45%"}, {"frequency_cm-1": 81, "symmetry": "B2u (∥ b)", "relative_intensity": 18, "raman_active": false, "kinetic_energy": "F 84%, Ga 16%"}, {"frequency_cm-1": 85, "symmetry": "B1g", "relative_intensity": null, "raman_active": true, "kinetic_energy": "Ta 49%, F 47%"}, {"frequency_cm-1": 92, "symmetry": "B3g", "relative_intensity": null, "raman_active": true, "kinetic_energy": "Ta 56%, F 43%"}, {"frequency_cm-1": 106, "symmetry": "Ag", "relative_intensity": null, "raman_active": true, "kinetic_energy": "F 65%, Ta 35%"}, {"frequency_cm-1": 111, "symmetry": "Au", "relative_intensity": null, "raman_active": false, "kinetic_energy": "F 76%, Ta 24%"}, {"frequency_cm-1": 121, "symmetry": "B2u (∥ b)", "relative_intensity": 10, "raman_active": false, "kinetic_energy": "Ta 67%, F 32%"}, {"frequency_cm-1": 143, "symmetry": "B1g", "relative_intensity": null, "raman_active": true, "kinetic_energy": "Ta 53%, F 47%"}, {"frequency_cm-1": 149, "symmetry": "B2u (∥ b)", "relative_intensity": 15, "raman_active": false, "kinetic_energy": "F 89%"}, {"frequency_cm-1": 169, "symmetry": "Ag", "relative_intensity": null, "raman_active": true, "kinetic_energy": "F 76%, Ta 24%"}, {"frequency_cm-1": 180, "symmetry": "B3u (∥ a)", "relative_intensity": 16, "raman_active": false, "kinetic_energy": "F 81%, Ta 18%"}, {"frequency_cm-1": 192, "symmetry": "B2g", "relative_intensity": null, "raman_active": true, "kinetic_energy": "F 99%"}, {"frequency_cm-1": 198, "symmetry": "Ag", "relative_intensity": null, "raman_active": true, "kinetic_energy": "F 59%, Ta 41%"}, {"frequency_cm-1": 198, "symmetry": "B3g", "relative_intensity": null, "raman_active": true, "kinetic_energy": "F 94%"}, {"frequency_cm-1": 200, "symmetry": "B1u (∥ c)", "relative_intensity": 2, "raman_active": false, "kinetic_energy": "F 97%"}, {"frequency_cm-1": 200, "symmetry": "B3u (∥ a)", "relative_intensity": 27, "raman_active": false, "kinetic_energy": "F 72%, Ta 28%"}, {"frequency_cm-1": 203, "symmetry": "B1g", "relative_intensity": null, "raman_active": true, "kinetic_energy": "F 63%, Ta 35%"}, {"frequency_cm-1": 207, "symmetry": "B2g", "relative_intensity": null, "raman_active": true, "kinetic_energy": "F 85%"}, {"frequency_cm-1": 221, "symmetry": "B2u (∥ b)", "relative_intensity": 4, "raman_active": false, "kinetic_energy": "F 89%"}, {"frequency_cm-1": 222, "symmetry": "B1g", "relative_intensity": null, "raman_active": true, "kinetic_energy": "F 89%"}, {"frequency_cm-1": 230, "symmetry": "Ag", "relative_intensity": null, "raman_active": true, "kinetic_energy": "F 75%, Ta 25%"}, {"frequency_cm-1": 245, "symmetry": "Au", "relative_intensity": null, "raman_active": false, "kinetic_energy": "F 84%, Ta 16%"}, {"frequency_cm-1": 246, "symmetry": "B1u (∥ c)", "relative_intensity": 0, "raman_active": false, "kinetic_energy": "F 99%"}, {"frequency_cm-1": 246, "symmetry": "B1g", "relative_intensity": null, "raman_active": true, "kinetic_energy": "F 90%"}, {"frequency_cm-1": 247, "symmetry": "B3g", "relative_intensity": null, "raman_active": true, "kinetic_energy": "F 86%"}, {"frequency_cm-1": 253, "symmetry": "B2g", "relative_intensity": null, "raman_active": true, "kinetic_energy": "F 99%"}, {"frequency_cm-1": 269, "symmetry": "Au", "relative_intensity": null, "raman_active": false, "kinetic_energy": "F 95%"}, {"frequency_cm-1": 269, "symmetry": "B2u (∥ b)", "relative_intensity": 6, "raman_active": false, "kinetic_energy": "F 91%"}, {"frequency_cm-1": 274, "symmetry": "B3u (∥ a)", "relative_intensity": 8, "raman_active": false, "kinetic_energy": "F 89%"}, {"frequency_cm-1": 282, "symmetry": "B1u (∥ c)", "relative_intensity": 4, "raman_active": false, "kinetic_energy": "F 82%, Ta 17%"}, {"frequency_cm-1": 289, "symmetry": "B3u (∥ a)", "relative_intensity": 4, "raman_active": false, "kinetic_energy": "F 98%"}, {"frequency_cm-1": 298, "symmetry": "B2g", "relative_intensity": null, "raman_active": true, "kinetic_energy": "F 88%"}, {"frequency_cm-1": 299, "symmetry": "B1u (∥ c)", "relative_intensity": 0, "raman_active": false, "kinetic_energy": "F 100%"}, {"frequency_cm-1": 302, "symmetry": "B2u (∥ b)", "relative_intensity": 0, "raman_active": false, "kinetic_energy": "F 92%"}, {"frequency_cm-1": 307, "symmetry": "B1g", "relative_intensity": null, "raman_active": true, "kinetic_energy": "F 91%"}, {"frequency_cm-1": 313, "symmetry": "Ag", "relative_intensity": null, "raman_active": true, "kinetic_energy": "F 99%"}, {"frequency_cm-1": 339, "symmetry": "Ag", "relative_intensity": null, "raman_active": true, "kinetic_energy": "F 98%"}, {"frequency_cm-1": 339, "symmetry": "B3g", "relative_intensity": null, "raman_active": true, "kinetic_energy": "F 100%"}, {"frequency_cm-1": 348, "symmetry": "B1g", "relative_intensity": null, "raman_active": true, "kinetic_energy": "F 97%"}, {"frequency_cm-1": 349, "symmetry": "Au", "relative_intensity": null, "raman_active": false, "kinetic_energy": "F 100%"}, {"frequency_cm-1": 394, "symmetry": "B3u (∥ a)", "relative_intensity": 0, "raman_active": false, "kinetic_energy": "F 99%"}, {"frequency_cm-1": 401, "symmetry": "B2u (∥ b)", "relative_intensity": 0, "raman_active": false, "kinetic_energy": "F 97%"}, {"frequency_cm-1": 446, "symmetry": "B2u (∥ b)", "relative_intensity": 9, "raman_active": false, "kinetic_energy": "F 99%", "motion": "stretches Ta–F"}, {"frequency_cm-1": 464, "symmetry": "B3u (∥ a)", "relative_intensity": 0, "raman_active": false, "kinetic_energy": "F 100%", "motion": "stretches Ta–F"}, {"frequency_cm-1": 495, "symmetry": "Ag", "relative_intensity": null, "raman_active": true, "kinetic_energy": "F 99%", "motion": "stretches Ta–F"}, {"frequency_cm-1": 518, "symmetry": "B3u (∥ a)", "relative_intensity": 63, "raman_active": false, "kinetic_energy": "F 97%", "motion": "stretches Ta–F"}, {"frequency_cm-1": 529, "symmetry": "B1g", "relative_intensity": null, "raman_active": true, "kinetic_energy": "F 87%", "motion": "stretches Ta–F"}, {"frequency_cm-1": 540, "symmetry": "B2u (∥ b)", "relative_intensity": 88, "raman_active": false, "kinetic_energy": "F 89%", "motion": "stretches Ta–F"}, {"frequency_cm-1": 553, "symmetry": "B1u (∥ c)", "relative_intensity": 25, "raman_active": false, "kinetic_energy": "F 97%", "motion": "stretches Ta–F"}, {"frequency_cm-1": 556, "symmetry": "B2g", "relative_intensity": null, "raman_active": true, "kinetic_energy": "F 96%", "motion": "stretches Ta–F"}, {"frequency_cm-1": 560, "symmetry": "B3g", "relative_intensity": null, "raman_active": true, "kinetic_energy": "F 97%", "motion": "stretches Ta–F"}, {"frequency_cm-1": 562, "symmetry": "Ag", "relative_intensity": null, "raman_active": true, "kinetic_energy": "F 84%, Ta 16%", "motion": "stretches Ta–F"}, {"frequency_cm-1": 567, "symmetry": "B3u (∥ a)", "relative_intensity": 46, "raman_active": false, "kinetic_energy": "F 84%, Ta 16%", "motion": "stretches Ta–F"}, {"frequency_cm-1": 580, "symmetry": "Au", "relative_intensity": null, "raman_active": false, "kinetic_energy": "F 85%, Ta 15%", "motion": "stretches Ta–F"}, {"frequency_cm-1": 582, "symmetry": "B2u (∥ b)", "relative_intensity": 47, "raman_active": false, "kinetic_energy": "F 84%, Ta 16%", "motion": "stretches Ta–F"}, {"frequency_cm-1": 586, "symmetry": "B1g", "relative_intensity": null, "raman_active": true, "kinetic_energy": "F 82%, Ta 18%", "motion": "stretches Ta–F"}, {"frequency_cm-1": 589, "symmetry": "B3g", "relative_intensity": null, "raman_active": true, "kinetic_energy": "F 86%", "motion": "stretches Ta–F"}, {"frequency_cm-1": 593, "symmetry": "B2g", "relative_intensity": null, "raman_active": true, "kinetic_energy": "F 85%", "motion": "stretches Ta–F"}, {"frequency_cm-1": 593, "symmetry": "B1u (∥ c)", "relative_intensity": 100, "raman_active": false, "kinetic_energy": "F 85%, Ta 15%", "motion": "stretches Ta–F"}, {"frequency_cm-1": 611, "symmetry": "Au", "relative_intensity": null, "raman_active": false, "kinetic_energy": "F 98%", "motion": "stretches Ta–F"}, {"frequency_cm-1": 680, "symmetry": "Ag", "relative_intensity": null, "raman_active": true, "kinetic_energy": "F 98%", "motion": "stretches Ta–F"}, {"frequency_cm-1": 683, "symmetry": "B3u (∥ a)", "relative_intensity": 4, "raman_active": false, "kinetic_energy": "F 99%", "motion": "stretches Ta–F"}, {"frequency_cm-1": 691, "symmetry": "B1g", "relative_intensity": null, "raman_active": true, "kinetic_energy": "F 99%", "motion": "stretches Ta–F"}, {"frequency_cm-1": 701, "symmetry": "B2u (∥ b)", "relative_intensity": 0, "raman_active": false, "kinetic_energy": "F 100%", "motion": "stretches Ta–F"}]}}, "structure": {"cell": {"a": 7.853, "b": 10.097, "c": 11.927}, "sites": [["Ga", "4a", 0, 0, 0.25], ["Ta", "8j", 0.1143, 0.3144, 0], ["F", "4d", 0.5, 0, 0], ["F", "8j", 0.1342, 0.7103, 0], ["F", "16k", 0.0993, 0.181, 0.1115], ["F", "16k", 0.2376, 0.4038, 0.1129]], "relaxed_in": "r²SCAN", "starting_structure": "a calculated one from the Alexandria database"}, "ground_state": {"method": "r²SCAN", "program": "dft", "energy_above_hull_meV_per_atom": 58, "magnetic_order": "none"}, "notes_on_the_results": {"notes": ["The second strongest line, at 540 cm⁻¹, is 88% as strong as the strongest, so a small error could make them change places. No line or strength counts as a value, since the structure is unstable.", "The Born charges, as means over directions and each element's atoms, are 1.98 for Ga, 5.43 for Ta and −1.17 for F. A line's dipole needn't follow from the mean Born charges, since their principal values run from 1.55 to 2.34 for Ga and from −3.10 to −0.35 for F.", "An imaginary frequency means that in r²SCAN the crystal would distort along that vibration. Moving the atoms along the vibration at 38i cm⁻¹ would lower the space group to Iba2."]}, "run_times": {"this_property": ["r²SCAN DFPT Γ-point phonons, permittivity and Born charges with their ground state (28 atoms, 3×3×3 k-mesh, further k-points of its own for the field's response): 76 s on 16 vCPUs (AMD EPYC)."]}}